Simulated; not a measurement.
{"formula": "DyHoO2Te", "space_group": "P2_1/m", "property": "orbital make-up of the electronic states", "method": {"name": "r²SCAN, with Löwdin's projections of the states", "program": "our DFT code", "known_error": "In our tests on 61 crystals, our DFT code and VASP agreed within 0.05 eV on a centre and 1 point on a share nine times in ten, but another choice of orbitals often changes a share by 10 to 60% of itself, and typically moves a centre by 0.1 eV, or by 0.3 for an early metal's d and 0.7 for a metal's p."}, "notes": ["Our DFT code projects the states on free atoms' orbitals, made orthogonal by Löwdin's method, and our own script averages over energy, so counts and shares are approximate.", "A shell's centre is the mean energy of the middle 80% of its filled states, over all its element's atoms, and its marks are the means around their 10% and 90% points. Its count includes its share of the bonds, so a formally empty shell has one too.", "What a shell has below the lowest energy that is counted, as in the 2s bands of N, O and F, is left out, so its count can be short.", "Energies are from the valence-band top, and states are counted down to −12 eV, or −17 for Te 5s. A shell may have gaps between its marks, so its centre is a mean and needn't be a level. Weight in a distant band can pull a mark far out, and the centre too.", "The shares of the highest filled and the lowest empty state are means over any states that are degenerate with them. Those within 0.3 eV can differ, since a flatter band nearby can outweigh that state.", "The rest of the states lies in shells that aren't named, such as most elements' outer s, or in no orbital, as between the atoms. Most metals' empty p shells aren't projected on, so their neighbours' counts and shares take in part of that weight.", "The d shells of Dy and Ho are wide enough to take in part of the neighbours' states, so their weight in the filled states can be too high.", "These states are calculated without spin–orbit coupling, which would split Te 5p.", "The remaining notes are on the crystal's structure and ground state.", "Dy and Ho are calculated as trivalent, with their 4f electrons held in the core, so those moments and levels are left out. Their PAW files are pslibrary's, regenerated with an added f projector that was set by agreement with VASP.", "The gap in r²SCAN is usually too narrow, but the 4f levels that are left out, above all Pr's and Tb's, can really lie inside a wide gap, and make the real one narrower still.", "With spin–orbit coupling a gap in r²SCAN is usually too narrow, so it needn't be nearer the real one than the gap without.", "The ground state's values with spin–orbit coupling are our DFT code's without it, plus the changes that VASP finds in r²SCAN, since our DFT code can't add it with our PAW files that hold 4f electrons in the core."], "caution": "The crystal's structure or ground state is in some doubt; see the notes after the results.", "structure": {"cell": {"a": 6.74, "b": 4.039, "c": 7.683, "beta": 106.46}, "sites": [["Dy", "2e", 0.1675, 0.25, 0.4213], ["Ho", "2e", 0.1617, 0.25, 0.9114], ["O", "2e", 0.9814, 0.25, 0.6233], ["O", "2e", 0.9928, 0.25, 0.1206], ["Te", "2e", 0.5474, 0.25, 0.2594]], "relaxed_in": "r²SCAN", "starting_structure": "a calculated one from the Alexandria database"}, "values": {"filled_shells": {"Dy 5d": {"electrons_per_atom": 1.4, "centre_eV": -4.13, "lower_mark_eV": -7.0, "upper_mark_eV": -1.6}, "Ho 5d": {"electrons_per_atom": 1.4, "centre_eV": -4.08, "lower_mark_eV": -6.8, "upper_mark_eV": -1.7}, "O 2p": {"electrons_per_atom": 4.9, "centre_eV": -4.2, "lower_mark_eV": -5.2, "upper_mark_eV": -2.7}, "Te 5s": {"electrons_per_atom": 1.7, "centre_eV": -10.5, "lower_mark_eV": -10.8, "upper_mark_eV": -9.8}, "Te 5p": {"electrons_per_atom": 4.7, "centre_eV": -1.92, "lower_mark_eV": -3.5, "upper_mark_eV": -0.8}}, "shares_within_0.3_eV_of_the_valence_band_top_percent": {"Te 5p": 83, "Dy 5d": 6, "Ho 5d": 6, "O 2p": 4, "the rest": 1}, "shares_within_0.3_eV_of_the_conduction_band_bottom_percent": {"Dy 5d": 46, "Ho 5d": 27, "O 2p": 6, "Te 5p": 1, "the rest": 20}, "shares_of_the_highest_filled_state_percent": {"Te 5p": 84, "Dy 5d": 6, "Ho 5d": 5, "O 2p": 4, "the rest": 1}, "shares_of_the_lowest_empty_state_percent": {"Dy 5d": 56, "Ho 5d": 19, "O 2p": 5, "the rest": 20}}, "ground_state": {"method": "r²SCAN", "program": "our DFT code", "energy_above_hull_meV_per_atom": 0, "magnetic_order_without_4f_moments": "none"}, "notes_on_the_results": {"notes": ["The remaining notes are on the crystal's structure and ground state.", "The ground state's band edges weren't searched for again with spin–orbit coupling, so its gap with that may be too wide."]}, "run_times": {"this_property": ["Our DFT code, r²SCAN single point with density of states (10 atoms, 96 k-points, 1,008-point k-mesh for the density of states): 37 s on 16 vCPUs (Intel Xeon)."]}}